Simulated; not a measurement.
{"formula": "Sr2CrTaO6", "space_group": "Fm-3m", "property": "altermagnetism and spin splitting", "method": {"name": "r²SCAN+U (U = 1 eV on Cr)", "program": "dft", "known_error": "Its classing of a given order agreed with a second analysis for all 137 antiferromagnets in our tests, so it is as sure as the calculated order and structure."}, "notes": ["These values belong to the calculated collinear order, which may well not be the real one, and another order would have others.", "The values leave out spin–orbit coupling.", "The remaining notes are on the crystal's structure and ground state.", "In our tests on oxides, the gap in r²SCAN with a U missed measured ones by 0.5 eV on average, and was about as often too wide as too narrow.", "r²SCAN+U can choose the wrong magnetic order, or give one to a crystal that really has none."], "structure": {"cell": {"a": 7.895}, "sites": [["Sr", "8c", 0.25, 0.25, 0.25], ["Cr", "4a", 0, 0, 0], ["Ta", "4b", 0.5, 0.5, 0.5], ["O", "24e", 0.25, 0, 0]], "relaxed_in": "r²SCAN+U (U = 1 eV on Cr)", "starting_structure": "a calculated one from the Materials Project"}, "values": {"is_altermagnet": false, "largest_spin_moment_within_a_sphere_μB": 2.37}, "ground_state": {"method": "r²SCAN+U", "program": "dft", "energy_above_hull_meV_per_atom": 0, "magnetic_order": "antiferromagnetic"}, "notes_on_the_results": {"notes": ["In the calculated order, spins are opposed in 2/3 of the Cr–Cr pairs at 5.58 Å and in none at 7.90 Å. The real crystal's pattern can be another.", "It isn't an altermagnet, since a translation takes one spin's atoms to the other's, which makes the two spins' bands the same at every k-point. None of the orders that were searched is one."]}}